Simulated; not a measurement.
{"formula": "Rh4SbAs3", "space_group": "Pm", "property": "orbital make-up of the electronic states", "method": {"name": "r²SCAN, with Löwdin's projections of the states", "program": "our DFT code", "known_error": "In our tests on 61 crystals, our DFT code and VASP agreed within 0.05 eV on a centre and 1 point on a share nine times in ten, but another choice of orbitals often changes a share by 10 to 60% of itself, and typically moves a centre by 0.1 eV, or by 0.3 for an early metal's d and 0.7 for a metal's p."}, "notes": ["Our DFT code projects the states on free atoms' orbitals, made orthogonal by Löwdin's method, and our own script averages over energy, so counts and shares are approximate.", "A shell's centre is the mean energy of the middle 80% of its filled states, over all its element's atoms, and its marks are the means around their 10% and 90% points. Its count includes its share of the bonds, so a formally empty shell has one too.", "Energies are from the Fermi level, and states are counted down to −12 eV, or −17 for Sb 5s, Sb 5p, As 4s and As 4p. A shell may have gaps between its marks, so its centre is a mean and needn't be a level. Weight in a distant band can pull a mark far out, and the centre too.", "Densities of states are of both spins, and are converged to about 5%, except beside narrow peaks and in dips. Those at the Fermi level are averaged over about 0.1 eV, so beside a steep edge they take in its tail.", "The rest of the states lies in shells that aren't named, such as most elements' outer s, or in no orbital, as between the atoms. Most metals' empty p shells aren't projected on, so their neighbours' counts and shares take in part of that weight.", "These states are calculated without spin–orbit coupling, which would split Sb 5p."], "structure": {"cell": {"a": 5.756, "b": 3.67, "c": 6.214, "beta": 90.1}, "sites": [["Rh", "1a", 0, 0, 0], ["Rh", "1a", 0.4897, 0, 0.9053], ["Rh", "1b", 0.0079, 0.5, 0.4043], ["Rh", "1b", 0.4872, 0.5, 0.533], ["Sb", "1a", 0.6861, 0, 0.2983], ["As", "1a", 0.1876, 0, 0.6255], ["As", "1b", 0.2891, 0.5, 0.1164], ["As", "1b", 0.791, 0.5, 0.7974]], "relaxed_in": "r²SCAN", "starting_structure": "a calculated one from the Open Quantum Materials Database"}, "values": {"filled_shells": {"Rh 4d": {"electrons_per_atom": 8.3, "centre_eV": -3.2, "lower_mark_eV": -5.6, "upper_mark_eV": -1.3}, "Sb 5s": {"electrons_per_atom": 1.6, "centre_eV": -10.58, "lower_mark_eV": -12.0, "upper_mark_eV": -5.8}, "Sb 5p": {"electrons_per_atom": 3.1, "centre_eV": -4.64, "lower_mark_eV": -7.3, "upper_mark_eV": -1.7}, "As 4s": {"electrons_per_atom": 1.6, "centre_eV": -12.16, "lower_mark_eV": -13.4, "upper_mark_eV": -6.7}, "As 4p": {"electrons_per_atom": 3.3, "centre_eV": -4.78, "lower_mark_eV": -6.9, "upper_mark_eV": -1.7}}, "states_at_the_fermi_level_per_eV_per_atom": 0.44, "mean_states_per_eV_per_atom_in_ranges_from_the_fermi_level": {"−1.5 to 0 eV": 0.46, "−0.3 to 0 eV": 0.37, "0 to 0.3 eV": 0.45, "0 to 1.5 eV": 0.53}, "shares_at_the_fermi_level_percent": {"Rh 4d": 64, "As 4p": 19, "As 4s": 7, "Sb 5p": 5, "Sb 5s": 2, "the rest": 3}, "states_at_the_fermi_level_per_eV_per_atom_of_its_element": {"Rh 4d": 0.56, "Sb 5s": 0.054, "Sb 5p": 0.19, "As 4s": 0.084, "As 4p": 0.23}}, "ground_state": {"method": "r²SCAN", "program": "our DFT code", "energy_above_hull_meV_per_atom": 40, "magnetic_order": "none"}, "notes_on_the_results": {"notes": ["Within 1.5 eV of the Fermi level the density of states, per eV and atom and averaged over about 0.1 eV, is highest (1.25) at the lower end of that range. Within 1.5 eV of the Fermi level it is lowest (0.20) at −0.75 eV."]}, "run_times": {"this_property": ["Our DFT code, r²SCAN single point with density of states (8 atoms, 360 k-points, 2,376-point k-mesh for the density of states): 1.9 min on 16 vCPUs (Intel Xeon)."]}}